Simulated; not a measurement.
{"material": "amorphous Al₆₈Si₃₂ oxide", "family": "amorphous high-κ oxides", "design": {"base": "Al", "second": "Si", "second_percent": 32, "third": null, "third_percent": 0, "fourth": null, "fourth_percent": 0, "nitrogen": 0}, "nominal_atomic_percent": {"Al": 25.56, "O": 62.41, "Si": 12.03}, "method": "One cell of this glass, which learned potentials quenched from the melt and DFT then relaxed. One cell's values scatter about the glass's. Springs kept the hot anions from pairing. So fast a quench leaves more disorder than a real glass has, and the composition may really crystallise or unmix. VASP then calculated the cells in r²SCAN+rVV10 at one k-point, without spin. A cell counts as relaxed if no force is over 0.15 eV/Å. A learned potential proposes how the ions follow a strain or a field, and directions in which it slides are pinned. That can leave one cell's modulus a fifth too high. The moduli are Voigt's averages, an upper bound. Neighbours are counted within 1.32 times the cation's usual distance to its three nearest anions, and their means are over the cations. The mean bond length averages each kind of bond's median. The formation energy is from the elements' crystals and molecules, whose runs had their own cutoff and k-meshes, with no correction. The electrons' responses are plain r²SCAN's. The spectrum is of independent electrons on a finer mesh, with the empty bands raised by HSE06's shift. Tauc's line is fitted where α is 30,000 to 200,000 per cm, and no gap is given where it ends well below the cells' lowest transitions. The index is at 633 nm, from ε∞ in a finite field, with that spectrum's dispersion.", "check_against_measurements": {"summary": "Against measurements on dense films and bulk glasses of oxides and oxynitrides, this method's mean error, and its root-mean-square error in a change, were: density 1% low and 5% (45 cases); Young's modulus 18% low and 21% (29 cases); index 1% high and 3% (34 cases); dielectric constant κ 3% low and 37% (76 cases); Tauc gap 13% low and 23% (31 cases, and 1 with no value). Over amorphous materials of all sorts, they were 1% high and 2% for 50 bond lengths, and 1% high and 13% for 53 coordination numbers. No formation energy or thermal conductivity was compared.", "properties": {"density": {"bar": "met", "least_change_taken_as_resolved": "12%"}, "Young's modulus": {"bar": "missed, with an error in a change of 21% (23% among films), against a bar of 11% and 64% for predicting no change", "least_change_taken_as_resolved": "26%"}, "refractive index": {"bar": "missed, with an error in a change of 4.1% among films, against a bar of 3.5% and 19% for predicting no change", "least_change_taken_as_resolved": "7%"}, "dielectric constant κ": {"bar": "missed, with an error in a change of 37% (45% among films), against a bar of 15% and 90% for predicting no change", "least_change_taken_as_resolved": "57%"}, "Tauc gap": {"bar": "missed, with an error in a change of 23%, against a bar of 9% and 39% for predicting no change", "least_change_taken_as_resolved": "26%"}, "mean bond length": {"bar": "missed, with an error in a change of 2.7% among films, against a bar of 2% and 22% for predicting no change", "least_change_taken_as_resolved": "4%"}, "mean coordination number": {"bar": "missed, with an error in a change of 13% (15% among films), against a bar of 10% and 69% for predicting no change", "least_change_taken_as_resolved": "17%"}}}, "atoms_in_the_cell": {"Al": 26, "O": 63, "Si": 12}, "density_g_per_cm3": 2.843, "youngs_modulus_gpa": 92.261, "mean_coordination": 4.316, "mean_bond_length_angstrom": 1.754, "formation_energy_ev_per_atom": -3.094, "static_dielectric_constant": 7.887, "refractive_index": 1.606, "tauc_gap_ev": 6.003, "bulk_modulus_gpa": 74.621, "shear_modulus_gpa": 35.652, "electronic_dielectric_constant": 2.545, "hse06_gap_between_levels_at_gamma_ev": 5.592, "failures": [], "structure_from_the_learned_potential": {"cubic_cell_side_angstrom": 10.619, "positions_angstrom": {"Al": [[1.962, 0.193, 2.344], [0.116, 7.965, 3.208], [9.917, 10.476, 2.819], [1.076, 9.4, 5.33], [9.358, 5.686, 4.892], [7.636, 6.084, 6.914], [6.851, 3.436, 5.248], [5.895, 10.41, 9.399], [2.017, 3.965, 10.037], [6.3, 9.208, 6.967], [6.056, 7.962, 1.138], [7.833, 0.988, 7.291], [1.33, 6.892, 0.48], [0.28, 2.954, 1.88], [0.864, 8.555, 8.069], [5.015, 2.178, 6.78], [9.639, 4.395, 10.05], [8.155, 1.673, 10.353], [4.372, 5.326, 5.242], [3.707, 10.025, 7.348], [6.815, 3.806, 0.751], [1.996, 0.676, 9.534], [2.456, 1.497, 5.197], [8.52, 8.751, 5.471], [1.774, 6.41, 5.63], [3.57, 9.623, 0.283]], "O": [[7.976, 6.606, 8.52], [1.872, 4.751, 8.498], [1.564, 3.759, 2.716], [8.397, 0.637, 3.056], [8.001, 4.744, 5.687], [4.672, 8.386, 7.185], [9.614, 0.776, 10.494], [0.445, 1.264, 2.383], [6.78, 2.092, 6.408], [2.212, 0.248, 0.613], [0.845, 6.851, 7.111], [10.445, 9.576, 6.86], [2.863, 7.919, 0.147], [5.317, 9.265, 0.118], [9.281, 6.354, 3.252], [5.201, 3.717, 0.138], [7.18, 2.033, 1.23], [5.105, 1.11, 10.279], [9.198, 8.852, 9.432], [5.716, 0.695, 3.058], [7.535, 7.662, 0.336], [2.198, 9.174, 6.822], [3.34, 10.183, 9.086], [4.296, 6.475, 9.061], [6.729, 8.291, 5.419], [6.292, 8.421, 2.787], [3.112, 0.862, 3.669], [2.905, 2.464, 9.972], [1.035, 9.703, 3.404], [6.755, 8.85, 8.672], [0.757, 7.09, 9.412], [7.037, 2.863, 3.662], [8.174, 3.443, 10.126], [9.474, 9.065, 4.05], [0.423, 5.105, 5.011], [0.953, 0.617, 5.518], [9.759, 5.71, 0.606], [9.961, 4.948, 8.443], [0.45, 3.44, 0.109], [1.237, 1.2, 8.052], [10.069, 9.375, 1.37], [7.848, 10.029, 6.517], [7.392, 0.848, 9.026], [2.76, 5.409, 4.404], [5.866, 6.044, 6.926], [7.404, 5.11, 1.698], [9.46, 1.522, 7.074], [5.083, 3.721, 5.546], [3.632, 9.728, 2.121], [9.511, 3.829, 2.441], [5.45, 0.052, 7.589], [0.796, 9.739, 9.493], [4.829, 2.921, 8.293], [1.023, 7.718, 4.775], [4.588, 9.324, 4.514], [8.876, 7.048, 5.959], [4.982, 6.588, 1.023], [3.395, 6.198, 6.545], [3.679, 1.041, 6.336], [2.037, 3.115, 5.262], [2.568, 5.479, 0.277], [5.136, 6.557, 4.311], [1.015, 7.092, 2.092]], "Si": [[7.113, 1.519, 2.81], [3.815, 6.559, 10.602], [1.64, 4.238, 4.214], [4.563, 6.796, 7.525], [4.412, 10.439, 3.332], [7.866, 7.907, 9.434], [5.651, 8.048, 4.188], [0.163, 0.66, 7.003], [8.978, 5.307, 1.992], [0.686, 5.799, 8.341], [10.038, 9.832, 10.429], [4.579, 2.544, 9.825]]}}, "structure_relaxed_by_dft": {"cubic_cell_side_angstrom": 10.613, "positions_angstrom": {"Al": [[1.964, 0.201, 2.344], [0.139, 7.977, 3.211], [9.917, 10.477, 2.833], [1.081, 9.399, 5.33], [9.349, 5.681, 4.893], [7.649, 6.073, 6.928], [6.844, 3.439, 5.26], [5.889, 10.397, 9.395], [2.008, 3.954, 10.026], [6.3, 9.194, 6.965], [6.049, 7.951, 1.134], [7.822, 0.985, 7.291], [1.31, 6.885, 0.48], [0.279, 2.946, 1.866], [0.866, 8.555, 8.058], [5.005, 2.175, 6.775], [9.624, 4.389, 10.033], [8.148, 1.674, 10.352], [4.36, 5.314, 5.218], [3.709, 10.017, 7.343], [6.803, 3.803, 0.757], [1.997, 0.685, 9.529], [2.456, 1.503, 5.195], [8.521, 8.747, 5.47], [1.778, 6.405, 5.619], [3.562, 9.614, 0.276]], "O": [[7.997, 6.593, 8.532], [1.874, 4.739, 8.485], [1.568, 3.756, 2.69], [8.397, 0.639, 3.075], [8.0, 4.738, 5.696], [4.669, 8.38, 7.179], [9.611, 0.782, 10.497], [0.445, 1.265, 2.389], [6.77, 2.091, 6.41], [2.208, 0.25, 0.615], [0.854, 6.846, 7.1], [10.441, 9.579, 6.857], [2.847, 7.915, 0.146], [5.313, 9.251, 0.112], [9.266, 6.343, 3.254], [5.188, 3.715, 0.148], [7.182, 2.033, 1.237], [5.101, 1.102, 10.28], [9.198, 8.852, 9.437], [5.719, 0.692, 3.061], [7.534, 7.66, 0.348], [2.203, 9.173, 6.818], [3.34, 10.181, 9.081], [4.278, 6.471, 9.054], [6.73, 8.293, 5.407], [6.287, 8.421, 2.779], [3.116, 0.866, 3.67], [2.9, 2.455, 9.969], [1.049, 9.706, 3.414], [6.755, 8.833, 8.667], [0.752, 7.085, 9.401], [7.027, 2.869, 3.672], [8.153, 3.444, 10.122], [9.475, 9.061, 4.048], [0.422, 5.104, 4.996], [0.953, 0.626, 5.517], [9.753, 5.706, 0.594], [9.954, 4.931, 8.422], [0.437, 3.429, 0.096], [1.224, 1.215, 8.058], [10.078, 9.378, 1.38], [7.848, 10.019, 6.52], [7.391, 0.838, 9.027], [2.758, 5.411, 4.384], [5.882, 6.045, 6.937], [7.393, 5.112, 1.696], [9.443, 1.53, 7.053], [5.072, 3.717, 5.55], [3.633, 9.725, 2.114], [9.503, 3.821, 2.423], [5.45, 0.048, 7.584], [0.803, 9.735, 9.484], [4.821, 2.913, 8.292], [1.034, 7.72, 4.774], [4.58, 9.314, 4.512], [8.872, 7.046, 5.96], [4.972, 6.584, 1.021], [3.399, 6.19, 6.528], [3.673, 1.036, 6.334], [2.04, 3.122, 5.246], [2.548, 5.471, 0.268], [5.141, 6.548, 4.306], [1.008, 7.081, 2.095]], "Si": [[7.113, 1.525, 2.819], [3.798, 6.553, 10.597], [1.635, 4.24, 4.19], [4.566, 6.787, 7.518], [4.41, 10.435, 3.329], [7.872, 7.9, 9.437], [5.649, 8.042, 4.183], [0.157, 0.672, 7.001], [8.97, 5.306, 1.988], [0.685, 5.792, 8.328], [10.046, 9.832, 10.429], [4.575, 2.539, 9.828]]}}, "run_times": ["melt and quench on the learned potential PET-MAD-S 1.6, 3 runs (101 atoms): 3,037 to 3,543 s each on 4 vCPUs (Intel Xeon).", "r²SCAN+rVV10 relaxation in VASP, 6 runs (96 to 101 atoms): 152 to 257 s each on 16 vCPUs (AMD EPYC, Intel Xeon).", "r²SCAN response to a field in VASP, 4 runs (96 to 101 atoms): 457 to 844 s each on 16 vCPUs (AMD EPYC, Intel Xeon).", "r²SCAN+rVV10 force constants in VASP, 4 runs (96 to 101 atoms): 263 to 536 s each on 16 vCPUs (AMD EPYC).", "r²SCAN+rVV10 elastic constants in VASP, 6 runs (96 to 101 atoms): 475 to 1,130 s each on 16 vCPUs (AMD EPYC).", "HSE06 levels in VASP, 4 runs (96 to 101 atoms): 110 to 150 s each on 16 vCPUs (AMD EPYC).", "r²SCAN optical spectrum in VASP, 4 runs (96 to 101 atoms): 323 to 640 s each on 16 vCPUs (AMD EPYC, Intel Xeon).", "r²SCAN response to a field in VASP (again, by damped steps, as the Born charges had missed their sum rule) (101 atoms): 939 s on 16 vCPUs (Intel Xeon).", "melt and quench on the learned potential PET-MAD-S 1.6 (with VASP's single points, to correct its pressure), 3 runs (96 to 101 atoms): 6,021 to 6,425 s each on 4 vCPUs (AMD EPYC)."]}